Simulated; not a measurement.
{"formula": "Cu2CdSiTe2Se2", "space_group": "Fmm2", "property": "quasiparticle band gap", "method": {"name": "G₀W₀ from r²SCAN with the DFT code's correction for the incomplete basis, without phonons or spin–orbit coupling, but for the values that name the coupling", "program": "The DFT code, with the basis correction from", "known_error": "In our tests on 40 compounds of Cu, G₀W₀ from r²SCAN with the basis correction and the self-energy's diagonal alone missed 26 measured band gaps by 0.3 eV on average (by 14% in the median) and by 0.8 at worst, and was too wide in 6 and too narrow in 20. It lay from 0.19 eV below to 0.78 eV above the 14 measured optical gaps, which excitons can lower, and differed from them by 7% in the median. Spin–orbit coupling was included in those tests."}, "notes": ["For the gap with spin–orbit coupling, each band edge is moved as the coupling moves it in r²SCAN."], "structure": {"cell": {"a": 8.347, "b": 8.419, "c": 11.27}, "sites": [["Cu", "8b", 0.25, 0.25, 0], ["Cd", "4a", 0, 0, 0.2271], ["Si", "4a", 0, 0, 0.7296], ["Te", "8c", 0, 0.2308, 0.8715], ["Se", "8d", 0.2215, 0, 0.6047]], "relaxed_in": "r²SCAN+rVV10", "starting_structure": "a calculated one from the Open Quantum Materials Database"}, "values": {"band_gap_eV": 1.24, "gap_type": "direct", "valence_top_at": "Γ", "conduction_bottom_at": "Γ", "least_direct_gap_eV": 1.24, "numerical_error_eV": 0.26, "quasiparticle_weight_at_valence_top": 0.72, "quasiparticle_weight_at_conduction_bottom": 0.76, "gap_between_the_same_states_in_r²SCAN_eV": 0.6, "gap_between_the_same_states_with_bare_exchange_eV": 7.6, "band_gap_with_spin_orbit_eV": 1.16, "least_direct_gap_with_spin_orbit_eV": 1.16}, "ground_state": {"method": "r²SCAN+rVV10", "program": "dft", "energy_above_hull_meV_per_atom": 32, "band_gap_eV": 0.58, "band_gap_with_spin_orbit_eV": 0.49, "magnetic_order": "none"}, "notes_on_the_results": {"notes": ["G₀W₀ starts from r²SCAN without rVV10, whose gap on this structure is 0.60 eV.", "On 64 k-points, with the screening and the empty bands cut off at 100 eV, G₀W₀'s gap is an unconverged 0.92 eV between the final edge states. Extrapolating the mesh, from 32 and 64 points, changes that by +0.06 eV. The DFT code's own correction for the incomplete basis, taken from two further runs on that finer mesh, one without it and one with it and with the program's own choice of bands and screening cutoff, changes it by +0.26 eV. The numerical error is about ±0.26 eV, mostly from the basis. The basis's share of that error isn't measured for this crystal, but is taken as 40% of the correction, and at least 0.25 eV.", "The compact d levels of Cu converge very slowly with the basis in GW, so where they form a band edge, the gap rests on the DFT code's correction for that basis, and may be off by a few tenths of an eV.", "As is usual, this G₀W₀ takes only the self-energy's diagonal, and linearises the quasiparticle equation. The weights Z are from the runs without the basis correction.", "The DFT code gives the quasiparticle levels and their correction for the basis, and our own scripts extrapolate them in k-points and interpolate them onto a denser mesh of k-points."]}, "run_times": {"this_property": ["G₀W₀@r²SCAN quasiparticle energies with their ground state (8 atoms, 32 k-points, 513 bands, 100 eV screening cutoff): 75 s on 4 vCPUs (Intel Xeon).", "G₀W₀@r²SCAN quasiparticle energies with their ground state (8 atoms, 4×4×4 k-mesh, 513 bands, 100 eV screening cutoff): 41 s on 16 vCPUs (Intel Xeon).", "r²SCAN+rVV10 single point with band energies, 2 runs (8 atoms, 128 k-points): 16 s (bands at 15 k-points) and 19 s (bands at 1 k-point) on 4 vCPUs (Intel Xeon).", "G₀W₀@r²SCAN quasiparticle energies without the basis correction, with their ground state (8 atoms, 4×4×4 k-mesh, 513 bands, 100 eV screening cutoff): 2.0 min on 4 vCPUs (Intel Xeon).", "G₀W₀@r²SCAN quasiparticle energies with the basis correction, with their ground state (8 atoms, 4×4×4 k-mesh, 331 bands, 100 eV screening cutoff): 98 s on 4 vCPUs (Intel Xeon).", "r²SCAN single point, 2 runs (8 atoms): 12 s (4×4×4 k-mesh) and 23 s (200 k-points) on 4 vCPUs (AMD EPYC).", "r²SCAN single point with band energies, 4 runs (8 atoms, 128 k-points): from 16 s (bands at 1 k-point) to 46 s (bands at 110 k-points) on 4 vCPUs, summing to 99 s.", "r²SCAN+SOC single point with band energies (8 atoms, 75 k-points, with a search for the band edges over many further k-points): 32 s on 16 vCPUs (Intel Xeon).", "Together these used 50 vCPU-minutes."]}}